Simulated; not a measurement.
{"formula": "GeSi", "space_group": "F-43m", "property": "point defect", "of": {"defect": "B on Si's site"}, "method": {"name": "r²SCAN supercell at one k-point, searched from several starting structures in PBEsol, corrected for its size, and set against HSE06's band edges", "program": "VASP 6.6.1, with our DFT code for the band edges and the permittivity, and pydefect 0.10.1 for the correction", "known_error": "Twenty-four acceptors' levels were 0.26 eV from measured ones on average, and mostly too deep; formation energies were 0.5 eV off for Schottky and Frenkel pairs, nearly all in halides, and a like calculation of neutral oxygen vacancies was 0.8 eV off."}, "notes": ["Charges from +1 to −1 were calculated, in a supercell of 54 atoms whose images lie 11.8 Å apart. There, at one mean-value k-point, away from Γ, VASP relaxed eight defect structures with PBEsol, and then, with r²SCAN, the best at each charge that the defect held. A relaxation stops, often at its first step in the second functional, once it is predicted to gain under 4 meV more in the first or 8 meV in the second, and that gain is counted. One that runs out of steps may have up to 50 meV left. The size correction (after Kumagai and Oba) uses a static permittivity of 13.0.", "Only the nearest neighbours are listed, so longer bonds may be left out."], "caution": "Some of these results are doubtful; see the notes after them.", "structure": {"cell": {"a": 5.545}, "sites": [["Ge", "4a", 0, 0, 0], ["Si", "4c", 0.25, 0.25, 0.25]], "relaxed_in": "r²SCAN", "starting_structure": "a calculated one from the Materials Project"}, "values": {"host_band_gap_eV": 1.1, "stable_charges": [0, -1], "transition_levels": [{"charges": "0/-1", "above_valence_band_eV": 0.03, "below_conduction_band_eV": 1.07, "kind": "shallow acceptor"}], "formation_energy_with_fermi_level_at_valence_band_top_eV": {"0": 1.32, "-1": 1.36}, "formation_energy_with_fermi_level_in_mid_gap_eV": 0.81, "growth_for_these_energies": {"favours_the_defect": "most", "chemical_potentials_from_elements_at_0_K_eV": {"B": -0.06, "Si": 0.0}, "in_equilibrium_with": ["the phases into which the crystal would decompose, in its place", "elemental Si", "solid SiB₃ from the Materials Project"]}}, "ground_state": {"method": "r²SCAN", "program": "our DFT code", "energy_above_hull_meV_per_atom": 13, "magnetic_order": "none"}, "notes_on_the_results": {"notes": ["Aligned by the mean electrostatic potential, HSE06's valence-band top lies 0.20 eV below r²SCAN's, and its conduction-band bottom 0.13 eV above r²SCAN's, whose gap is 0.78 eV with the supercell's settings. Unless it is said below, a deep level stays put while those edges move, so its depth changes by that edge's shift.", "The level (0/−1) is shallow: no deeper state of its hole was found by a search that began in PBEsol, and a hydrogen-like model with a calculated band mass of 0.4 free-electron masses binds it by roughly 0.032 eV.", "At a charge of −1, it has 4 Ge at 2.15 Å, where Si had 4 Ge at 2.40 Å.", "These energies put the crystal 13 meV per atom above its competing phases of other formulas, which is within the functional's error, so it is taken as level with them, which narrows the chemical potentials' range or fixes them.", "Another form of this crystal is 5 meV per atom lower, so this one may be unstable to a distortion that this supercell can't hold.", "The remaining notes are on the crystal's structure and ground state.", "At its size, the gap in r²SCAN is typically 20 to 40% too narrow, by our tests, and can be under half the real one."]}, "run_times": {"this_property": ["Our DFT code, r²SCAN single point (2 atoms, 6×6×6 k-mesh): 2 s on 4 vCPUs (AMD EPYC 9R05).", "Our DFT code, HSE06 single point with band energies (2 atoms, 7×7×7 k-mesh, bands at 2 k-points): 6 s on 16 vCPUs (AMD EPYC).", "Our DFT code, r²SCAN single point with band energies (2 atoms, 432 k-points, bands at 4 k-points): 3 s on 4 vCPUs (Intel Xeon 6975P-C).", "Our DFT code, r²SCAN DFPT Γ-point phonons, permittivity and Born charges with their ground state (2 atoms, 7×7×7 k-mesh, 10×10×10 k-mesh for the density and further k-points of its own for the field's response): 12 s on 4 vCPUs (Intel Xeon 6975P-C).", "pydefect, finite-size charge corrections, 7 runs: 2 to 3 s each on 4 vCPUs (AMD EPYC), summing to 15 s.", "Its runs, timed or not, include those on the perfect crystal, and any on an element, but not those behind its hull of competing phases."]}}